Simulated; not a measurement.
{"formula": "CuZnP4O12", "space_group": "C2/c", "property": "relaxed structure and formation energy", "method": {"name": "r²SCAN+U (U = 3 eV on Cu)", "program": "dft", "known_error": "On oxides, oxysalts and halides of mono- and divalent Cu in our tests, each left out of the fit of its elements' energies, it missed measured formation enthalpies by 0.02 eV per atom on average. Its competing phases and elements may have used one too. Put on one zero, their energies agreed within 0.13 meV per atom in nine of ten, but about one magnetic run in fifty ended in another state."}, "notes": ["The hull is built from a list of measured and predicted phases of these elements, in the same method. Most of those were relaxed by a learned potential and then loosely by DFT, which in a few left the potential's cell as it was.", "The energies of the metals with a U, and of O₂, F₂ and Cl₂, each have a shift that is fitted to measured formation enthalpies.", "A label such as P1 counts that element's sites, in the structure's order.", "The formation energy is relative to Cu's fitted energy, hcp Zn, black P (measured enthalpies usually start from red P or else from white P, which lies higher) and O₂'s fitted energy.", "Our list of phases has no other structure of this formula, so none was compared.", "The relaxed crystal is itself among the listed phases, one from the Materials Project.", "In our tests on ten oxides and oxychlorides of divalent Cu, the gap in r²SCAN with a U missed measured ones by 0.4 eV on average, and was from 1.0 too narrow to 0.4 too wide.", "r²SCAN+U can choose the wrong magnetic order, or give one to a crystal that really has none."], "caution": "Some of these results are doubtful; see the notes after them.", "structure": {"cell": {"a": 12.178, "b": 8.193, "c": 9.668, "beta": 118.99}, "sites": [["Cu", "4c", 0.25, 0.25, 0], ["Zn", "4e", 0, 0.5557, 0.25], ["P", "8f", 0.0091, 0.2372, 0.4742], ["P", "8f", 0.1956, 0.0014, 0.6949], ["O", "8f", 0.0398, 0.3825, 0.4107], ["O", "8f", 0.0386, 0.2549, 0.9096], ["O", "8f", 0.088, 0.1253, 0.1701], ["O", "8f", 0.1313, 0.1234, 0.549], ["O", "8f", 0.205, 0.4136, 0.8278], ["O", "8f", 0.2384, 0.0817, 0.8488]], "relaxed_in": "r²SCAN+U (U = 3 eV on Cu)", "before_relaxation": {"source": "a calculated one from the Materials Project", "space_group": "C2/c", "cell": {"a": 11.935, "b": 8.36, "c": 10.03, "beta": 118.37}, "sites": [["Cu", "4c", 0.25, 0.25, 0], ["Zn", "4e", 0, 0.5506, 0.25], ["P", "8f", 0.0079, 0.2383, 0.4783], ["P", "8f", 0.1946, 0.0085, 0.6984], ["O", "8f", 0.0289, 0.3797, 0.4049], ["O", "8f", 0.0503, 0.2605, 0.9164], ["O", "8f", 0.0745, 0.1082, 0.1548], ["O", "8f", 0.1427, 0.1481, 0.5718], ["O", "8f", 0.2058, 0.417, 0.825], ["O", "8f", 0.236, 0.0723, 0.8528]]}}, "values": {"formation_energy_eV_per_atom": -2.192, "energy_above_hull_meV_per_atom": 7, "band_gap_eV": 2.6, "gap_is_direct": true, "least_direct_gap_eV": 2.6, "density_g_per_cm3": 3.5, "volume_Å3_per_atom": 11.72, "magnetic_order": "antiferromagnetic", "kind_of_order_is_decided_in_this_method": true, "net_moment_μB_per_formula_unit": 0.0, "dimensions_of_bonding": 3, "is_polar": false, "nearest_neighbours_Å": {"P–O": 1.47, "Cu–O": 1.96, "Zn–O": 1.98}, "neighbours": {"Cu": "6 O (2 at 1.96, 2 at 2.00 and 2 at 2.28 Å) [CuO₆ octahedron, uneven bonds, angles 82 to 98°]", "Zn": "6 O (2 at 1.98, 2 at 2.08 and 2 at 2.25 Å) [ZnO₆ octahedron, uneven bonds, angles 82 to 99°]", "P1 and P2": "4 O at 1.47 to 1.61 Å", "O1": "1 P at 1.47 Å and 1 Zn at 1.98 Å (P–O–Zn 153°)", "O2": "1 P at 1.50 Å, 1 Zn at 2.08 Å and 1 Cu at 2.28 Å", "O3 and O4": "2 P at 1.59 to 1.61 Å (135 to 136° apart)", "O5": "1 P at 1.51 Å, 1 Cu at 2.00 Å (P–O–Cu 122°) and 1 Zn at 2.25 Å", "O6": "1 P at 1.47 Å and 1 Cu at 1.96 Å (P–O–Cu 158°)"}, "shortest_distances_of_other_pairs_Å": {"Cu–Zn": 3.24}, "lowest_mixture_of_other_formulas": [{"formula": "CuP2O6", "space_group": "C2/c", "share_of_atoms": 0.5, "formation_energy_eV_per_atom": -2.081, "structure_is_from": "the Materials Project"}, {"formula": "ZnP2O6", "space_group": "C2/c", "share_of_atoms": 0.5, "formation_energy_eV_per_atom": -2.318, "structure_is_from": "the Materials Project"}], "energy_above_that_mixture_meV_per_atom": 7}, "notes_on_the_results": {"notes": ["DFT reaches this structure both by itself and after a learned potential has taken the relaxation's first steps. No distortion of lower symmetry was looked for, except any that an order of spins or orbitals brings, so the crystal may be unstable against one.", "Through its 6 O, Cu shares edges with 2 Zn, and corners with 6 P. Through its 6 O, Zn shares edges with 2 Cu, and corners with 6 P. Through its 4 O, P1 shares corners with 1 Cu, 2 Zn and 2 P (P–O–P 135 to 136°). Through its 4 O, P2 shares corners with 2 Cu, 1 Zn and 2 P (P–O–P 135 to 136°).", "Occupations of the d shells' natural orbitals, out of 1 for each spin, with U = 3 eV on Cu: Cu, majority 1.00 × 2, 0.99 × 3 and minority 1.00 × 2, 0.99 × 2, 0.23.", "The electrons with a U may settle in several states, and this is the lowest that a search found in this cell.", "The band gap is direct, at the zone-boundary point k = (0.5, 0.5, −0.5). Here k is in the reciprocal axes of the conventional cell."]}, "run_times": {"relaxation_and_ground_state": ["The learned potential PET-MAD, first guess at the structure, which DFT may not use (36 atoms): 18 s on 4 vCPUs (AMD EPYC).", "r²SCAN+U single point, 17 runs (spin-polarised): from 11 s (36 atoms, 30 k-points, light settings) to 54 s (36 atoms, 100 k-points) on 16 vCPUs (AMD EPYC), summing to 6.1 min.", "r²SCAN+U single point (36 atoms, 3×3×3 k-mesh, light settings): 14 s on 4 vCPUs (AMD EPYC).", "r²SCAN+U search for the lowest filling of the orbitals, 3 runs (36 atoms, 9 k-points, spin-polarised, light settings): 30 to 85 s each on 4 vCPUs (AMD EPYC), summing to 3.1 min.", "r²SCAN+U relaxation, 3 runs (36 atoms, spin-polarised): from 31 s (16 k-points, 7 steps) to 42 s (30 k-points, 12 steps) on 16 vCPUs (AMD EPYC), summing to 1.8 min.", "r²SCAN+U single point with band energies, 2 runs (36 atoms, 100 k-points, spin-polarised): 66 s (bands at 48 k-points) and 79 s (bands at 125 k-points) on 16 vCPUs (AMD EPYC).", "Together these used 3.0 vCPU-hours."]}}